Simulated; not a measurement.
{"formula": "ZrCuAu", "space_group": "I4mm", "property": "Mössbauer parameters", "of": {"nucleus": "197Au"}, "method": {"name": "r²SCAN", "program": "dft", "known_error": "Those of linear gold(I) were 11 to 38% too small, and those of square-planar gold(III) up to 1.9 mm/s off, most of all where the measured one is near zero. These runs use the DFT code's usual PAW data, as the ground state did."}, "notes": ["The hyperfine field rests on the calculated magnetic order, leaves out its orbital and dipolar parts, which can be as large, and isn't given as a value. It has hardly been tested at this nucleus, and may be several times off.", "Spin–orbit coupling is left out, which can move the gradients at and beside Au. In our tests it moved some heavy elements' by next to nothing, and Bi's in Bi₂Se₃ by over half.", "The gradients are those of the magnetic state, whose order, uneven filling of the orbitals or slight distortion can give a site a gradient or an asymmetry that the structure's symmetry forbids.", "The line was fitted to shifts from −1.47 to +2.45 mm/s, so one outside that range may be further off."], "caution": "The crystal's structure or ground state is in some doubt; see the notes after the results.", "structure": {"cell": {"a": 3.435, "c": 8.697}, "sites": [["Zr", "2a", 0, 0, 0], ["Cu", "2a", 0, 0, 0.3313], ["Au", "2a", 0, 0, 0.6784]], "relaxed_in": "r²SCAN", "starting_structure": "a calculated one from the Open Quantum Materials Database"}, "values": {"sites": {"Au": {"isomer_shift_mm_per_s": null, "quadrupole_splitting_mm_per_s": -0.4, "Vzz_1e21_V_per_m2": -3.77, "asymmetry": 0, "Vzz_axis": "along c (along its bonds to Cu and Zr)", "contact_hyperfine_field_T": null}}}, "ground_state": {"method": "r²SCAN", "program": "dft", "energy_above_hull_meV_per_atom": 61, "magnetic_order": "antiferromagnetic", "kind_of_order_is_decided_in_this_method": false}, "notes_on_the_results": {"notes": ["The parameters are for atoms at rest. Velocities are for the γ ray of 77.3 keV. The splitting has the sign of eQVzz, for the ground level's tabulated quadrupole moment Q of +547 mb (Stone, IAEA, INDC(NDS)-0833, 2021).", "At Au the isomer shift comes out as +5.06 mm/s.", "At Au the calculation gives a contact hyperfine field of size 7.5 T.", "By Löwdin's projections in the DFT code, Au's d orbitals hold 9.55 electrons, and dxy + dx²−y² − (dxz + dyz)/2 − dz² is +0.07, with z along the axis of Vzz. These counts move charge from anions to cations, so they compare only between sites with like neighbours, and to about 0.03 electron. A positive imbalance makes Vzz more positive, but uneven p orbitals, which aren't counted, often outweigh it.", "The isomer shift is against a source in Pt, from the density at the nucleus by a straight line that is fitted to the measured shifts of 12 sites. It misses those by nearly a fifth of their range, so the shift isn't given as a value.", "The remaining notes are on the crystal's structure and ground state.", "The magnetic order is undecided, since the lowest states are too close to rank with confidence. DFT often gives a metal weak moments that the real one lacks, so this one's may not be real."]}, "run_times": {"this_property": ["r²SCAN single point with electric field gradients (6 atoms, 3,888 k-points, spin-polarised): 62 s on 16 vCPUs (Intel Xeon).", "r²SCAN single point with electric field gradients on a coarser k-mesh as a check (6 atoms, 1,690 k-points, spin-polarised): 51 s on 4 vCPUs (Intel Xeon).", "r²SCAN single point (6 atoms, 2,000 k-points, spin-polarised): 88 s on 16 vCPUs (AMD EPYC).", "Together these used 43 vCPU-minutes."]}}